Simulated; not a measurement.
{"material": "amorphous SiO₂/largely crystalline HfO₂ with an oxide layer of 50% Mo and 50% Pr", "family": "dipole layers between amorphous silica and largely crystalline hafnia", "design": {"dopant": "Pr", "codopant": "Mo", "share": 50}, "added_cations_1e14_per_cm2": {"Mo": 3.63, "Pr": 3.63}, "method": "Learned potentials made this structure. NEP89 quenched the two films, and PET-MAD relaxed them, and then, with every mass set to 25 u, melted the middle of the stack at 5000 K, held it at 3200 K for 4.5 ps, cooled it to 1400 K in 9 ps and then to 100 K, and relaxed it. r²SCAN in our DFT code at 500 eV (PAW, Γ point, dipole correction) then relaxed it for up to 12 steps, towards 0.12 eV/Å. Atoms tagged 0 stayed where the potentials put them, and those tagged 2 moved as one body. The undoped stacks' and crystalline oxides' values were calculated beforehand in our DFT code, with the same PAW files. A threshold shift is the vacuum step of a blank, which is the same stack with a layer of HfO₂, less this stack's. The learned potential is poor for open 4f shells, so it melted La in place of Pr, and only the DFT relaxation tells the two apart. There Pr is trivalent, with its 4f electrons held in the core, so their levels are left out of the gap.", "check_against_measurements": "This method missed its check: for six elements, differences between mean shifts were 0.32 V off, where 0.25 was allowed and predicting no change gives 0.44. That supports a large change's direction, and not its size. The other quantities are unchecked. No measured shift was compared for Mo. No measured shift was compared for Pr.", "limits": "There is no silicon channel, gate metal or fixed charge, and the layer was put at the interface by hand. The potentials have no explicit long-range electrostatics. PET-MAD's energies favour large dipoles more than r²SCAN's do, so it probably exaggerates differences between layers. The slab's free faces can set its gap. The melt's height is fixed by an assumed volume for each oxide, which the added thickness mostly repeats.", "note": "This is one small glass. Its step scatters from glass to glass by 0.6 to 1.2 V, depending on the layer, so only the mean of many is a prediction. A state's shares are as our DFT code divides it among the atoms, and another division would give other shares.", "caution": "Some of these results are doubtful; see the notes after them.", "zero_of_the_shifts": "The blank only adds HfO₂ to HfO₂, which should shift nothing, yet its vacuum step lies 0.26 ± 0.05 V from that of the stack with no layer, for an unknown cause. So the zero of these shifts is unsure by about that much, and those from the blank were mostly more negative than the measured ones.", "threshold_shift_of_all_cells_V": {"mean": -0.447, "standard_error": 0.077, "cells": 127, "mean_from_the_stack_with_no_layer": -0.185}, "r2SCAN": {"vacuum_step_hafnia_less_silica_eV": -0.678, "slab_gap_eV": 2.114, "highest_filled_state_shares": {"O": 0.94, "Si": 0.02, "Hf": 0.0, "Pr": 0.02, "Mo": 0.01}, "lowest_empty_state_shares": {"O": 0.37, "Si": 0.01, "Hf": 0.04, "Pr": 0.01, "Mo": 0.57}, "threshold_shift_V": -1.177, "largest_force_left_eV_per_angstrom": 0.092, "dopants": {"Mo": {"effective_coordination_number": 4.21, "oxygen_bond_angstrom": 1.804, "share_of_its_oxygens_on_Si": 0.12, "share_of_its_oxygens_on_Hf": 0.41}, "Pr": {"effective_coordination_number": 6.11, "oxygen_bond_angstrom": 2.42, "share_of_its_oxygens_on_Si": 0.26, "share_of_its_oxygens_on_Hf": 0.48}}, "Si_O_Si_bridges": 45, "oxygens_on_one_Si": 6, "O_O_bonds": 0}, "structure_from_the_learned_potentials": {"cell_angstrom": [10.5, 10.5, 30.0], "elements": "O O O O O O O O O O Si O O Si O Si O Si Si Si O O Si O Si Si O O O O O O O O O Si Si Si Si O O O O Si Si Si Si O O O O O O Si O Si Si Si O Si Si O O O Si O O O O O O O Hf O O Hf O O O Hf Hf O Hf O Hf Hf Hf Hf O Hf O O Hf O O O Hf Hf Hf O O O O O O O O O O O O Hf Hf O Hf Hf O O O Hf O O Hf O O O O O Hf O O O O O O Hf O O Hf O O O O Hf O O Pr O O O O Mo O Pr O O Pr O Mo O Mo Mo O Pr O O O O O O", "tags": "00000010100110011001011100111000000101111111001101010010101110101011111111121122221111221121212211222221111222121122121111112121212212212211222211111111111111111111111111", "positions_angstrom": [[5.554, 1.892, 6.178], [6.562, 4.452, 5.669], [10.26, 9.547, 7.615], [0.335, 1.472, 8.734], [4.855, 10.169, 7.542], [3.696, 0.195, 5.201], [9.15, 2.436, 11.306], [0.95, 10.071, 5.288], [1.436, 8.481, 12.186], [6.982, 8.707, 7.643], [5.445, 3.518, 6.472], [2.399, 7.848, 15.834], [5.007, 0.929, 10.932], [2.313, 3.588, 6.105], [0.058, 5.784, 7.88], [3.568, 7.342, 9.725], [4.456, 7.473, 13.968], [0.138, 5.9, 6.266], [1.889, 1.726, 8.337], [5.095, 7.606, 12.465], [4.656, 7.613, 8.447], [0.09, 4.468, 10.106], [1.819, 4.88, 13.717], [8.094, 3.733, 9.367], [2.177, 0.62, 5.661], [10.296, 10.442, 8.943], [8.364, 4.93, 11.649], [2.595, 0.299, 11.797], [0.49, 3.202, 16.27], [8.821, 9.131, 5.584], [3.919, 3.954, 6.014], [5.776, 3.847, 8.062], [0.394, 7.495, 5.916], [2.238, 0.575, 7.27], [6.264, 9.827, 5.402], [6.017, 10.215, 11.219], [7.304, 8.705, 6.029], [3.505, 1.462, 11.04], [0.675, 5.868, 9.416], [1.268, 5.934, 12.584], [8.904, 0.179, 9.732], [6.336, 5.547, 10.108], [3.061, 8.856, 10.051], [4.499, 3.68, 13.042], [7.601, 5.665, 6.112], [6.919, 4.729, 8.866], [8.892, 0.792, 11.262], [4.241, 6.994, 11.201], [7.612, 5.646, 7.734], [5.014, 2.742, 14.253], [9.173, 5.46, 5.665], [9.983, 0.284, 12.281], [2.057, 3.175, 7.653], [10.387, 9.056, 6.072], [0.794, 9.791, 9.991], [5.102, 0.3, 6.058], [6.795, 5.384, 11.669], [5.566, 8.991, 8.408], [0.084, 6.99, 10.464], [1.93, 9.482, 11.039], [9.129, 3.893, 10.606], [7.103, 7.134, 5.575], [5.82, 4.28, 12.323], [1.957, 2.213, 5.239], [0.435, 7.185, 12.067], [1.336, 4.87, 5.755], [6.067, 9.333, 9.892], [6.53, 6.835, 12.371], [3.614, 2.684, 12.063], [2.328, 6.288, 9.364], [2.865, 1.731, 9.614], [7.374, 0.38, 11.746], [2.268, 2.159, 17.104], [2.998, 0.965, 18.622], [9.969, 6.82, 19.198], [1.28, 7.192, 23.266], [2.976, 6.057, 19.128], [8.018, 1.696, 20.864], [8.28, 5.826, 24.742], [10.03, 4.527, 24.371], [4.782, 1.943, 23.269], [4.782, 5.823, 24.738], [2.618, 5.144, 20.893], [6.269, 0.714, 18.138], [3.166, 0.671, 20.669], [9.64, 5.42, 20.582], [6.528, 9.775, 24.368], [6.533, 4.53, 24.369], [0.874, 4.291, 20.749], [7.736, 0.104, 19.34], [6.528, 8.303, 22.976], [8.43, 9.782, 17.496], [1.279, 1.941, 23.27], [9.602, 7.428, 12.969], [1.279, 8.632, 24.791], [8.278, 0.574, 24.746], [4.546, 10.349, 17.816], [0.289, 8.454, 19.997], [10.028, 9.777, 24.369], [3.031, 3.052, 22.985], [10.03, 3.053, 22.983], [8.277, 8.632, 24.788], [4.783, 3.383, 24.796], [9.776, 10.269, 19.878], [7.0, 8.939, 19.91], [5.956, 3.418, 18.519], [4.508, 4.385, 20.439], [4.776, 0.574, 24.741], [10.03, 8.302, 22.979], [3.03, 8.304, 22.979], [4.139, 8.289, 17.841], [8.279, 7.191, 23.264], [6.34, 3.187, 20.464], [4.249, 1.442, 16.507], [4.779, 7.191, 23.264], [3.031, 4.527, 24.371], [1.424, 1.709, 21.128], [1.281, 5.822, 24.74], [8.454, 7.045, 21.216], [10.2, 1.702, 20.17], [7.909, 4.428, 20.604], [6.116, 6.239, 18.872], [4.631, 4.975, 18.398], [1.436, 6.976, 21.103], [8.281, 3.384, 24.796], [6.703, 0.439, 15.099], [10.027, 5.774, 22.784], [8.274, 3.978, 16.556], [8.28, 1.94, 23.271], [4.835, 1.839, 21.123], [1.279, 3.381, 24.799], [3.022, 0.525, 22.785], [4.609, 7.243, 21.107], [3.03, 5.776, 22.785], [10.026, 0.525, 22.786], [3.251, 8.115, 19.72], [4.78, 8.631, 24.792], [6.527, 0.525, 22.785], [6.561, 7.143, 20.492], [9.981, 4.408, 18.573], [1.277, 0.572, 24.743], [6.532, 5.775, 22.781], [6.533, 3.054, 22.982], [3.028, 9.778, 24.369], [0.628, 1.963, 18.436], [1.515, 8.238, 18.516], [1.1, 6.074, 17.256], [9.78, 7.0, 15.94], [3.089, 3.889, 17.527], [1.589, 5.441, 15.191], [8.638, 1.996, 18.526], [8.683, 7.161, 14.604], [3.462, 4.818, 13.462], [6.383, 2.536, 16.268], [1.139, 3.466, 13.393], [2.014, 1.129, 15.305], [4.012, 0.596, 14.321], [8.858, 1.521, 15.942], [9.567, 3.138, 17.396], [1.999, 9.474, 20.672], [8.252, 10.247, 15.777], [4.085, 7.68, 15.845], [5.336, 9.244, 12.368], [0.113, 1.641, 14.043], [9.623, 9.778, 14.823], [4.55, 6.091, 16.522], [7.463, 8.387, 15.132], [4.718, 9.433, 15.838], [4.416, 9.788, 19.843], [7.86, 5.688, 14.499]]}, "structure_after_r2SCAN": {"cell_angstrom": [10.5, 10.5, 30.0], "elements": "O O O O O O O O O O Si O O Si O Si O Si Si Si O O Si O Si Si O O O O O O O O O Si Si Si Si O O O O Si Si Si Si O O O O O O Si O Si Si Si O Si Si O O O Si O O O O O O O Hf O O Hf O O O Hf Hf O Hf O Hf Hf Hf Hf O Hf O O Hf O O O Hf Hf Hf O O O O O O O O O O O O Hf Hf O Hf Hf O O O Hf O O Hf O O O O O Hf O O O O O O Hf O O Hf O O O O Hf O O Pr O O O O Mo O Pr O O Pr O Mo O Mo Mo O Pr O O O O O O", "tags": "00000010100110011001011100111000000101111111001101010010101110101011111111121122221111221121212211222221111222121122121111112121212212212211222211111111111111111111111111", "positions_angstrom": [[5.554, 1.892, 6.178], [6.562, 4.452, 5.669], [10.26, 9.547, 7.615], [0.335, 1.472, 8.734], [4.855, 10.169, 7.542], [3.696, 0.195, 5.201], [9.116, 2.382, 11.259], [0.95, 10.071, 5.288], [1.442, 8.391, 12.168], [6.982, 8.707, 7.643], [5.445, 3.518, 6.472], [2.318, 7.443, 15.73], [4.976, 0.834, 10.885], [2.313, 3.588, 6.105], [0.058, 5.784, 7.88], [3.566, 7.302, 9.698], [4.409, 7.305, 13.861], [0.138, 5.9, 6.266], [1.889, 1.726, 8.337], [5.106, 7.534, 12.418], [4.656, 7.613, 8.447], [0.087, 4.418, 10.073], [1.737, 4.67, 13.572], [8.094, 3.717, 9.33], [2.177, 0.62, 5.661], [10.296, 10.442, 8.943], [8.357, 4.868, 11.621], [2.588, 0.225, 11.792], [0.441, 2.869, 16.09], [8.821, 9.131, 5.584], [3.919, 3.954, 6.014], [5.776, 3.847, 8.062], [0.394, 7.495, 5.916], [2.238, 0.575, 7.27], [6.264, 9.827, 5.402], [6.007, 10.155, 11.208], [7.304, 8.705, 6.029], [3.487, 1.397, 11.034], [0.685, 5.821, 9.404], [1.37, 5.788, 12.409], [8.878, 0.16, 9.683], [6.325, 5.513, 10.113], [3.042, 8.807, 10.037], [4.517, 3.58, 13.073], [7.601, 5.665, 6.112], [6.919, 4.729, 8.866], [8.861, 0.752, 11.216], [4.256, 6.943, 11.153], [7.612, 5.646, 7.734], [5.102, 2.6, 14.215], [9.173, 5.46, 5.665], [9.953, 0.184, 12.194], [2.057, 3.175, 7.653], [10.387, 9.056, 6.072], [0.79, 9.768, 9.976], [5.102, 0.3, 6.058], [6.797, 5.335, 11.671], [5.566, 8.991, 8.408], [0.086, 6.947, 10.433], [1.908, 9.415, 11.028], [9.128, 3.844, 10.574], [7.103, 7.134, 5.575], [5.785, 4.27, 12.335], [1.957, 2.213, 5.239], [0.49, 7.06, 12.03], [1.336, 4.87, 5.755], [6.092, 9.272, 9.892], [6.564, 6.805, 12.343], [3.666, 2.586, 12.07], [2.336, 6.238, 9.339], [2.853, 1.719, 9.619], [7.35, 0.345, 11.726], [2.226, 1.868, 16.931], [2.93, 0.657, 18.445], [9.954, 6.485, 19.018], [1.232, 6.852, 23.057], [2.942, 5.757, 18.927], [7.983, 1.371, 20.667], [8.232, 5.487, 24.533], [9.982, 4.187, 24.162], [4.734, 1.603, 23.06], [4.734, 5.484, 24.529], [2.584, 4.825, 20.687], [6.211, 0.4, 18.006], [3.104, 0.351, 20.473], [9.589, 5.082, 20.384], [6.48, 9.436, 24.159], [6.485, 4.191, 24.16], [0.847, 3.968, 20.566], [7.682, -0.24, 19.188], [6.48, 7.964, 22.767], [8.391, 9.514, 17.31], [1.231, 1.602, 23.061], [9.684, 7.223, 12.976], [1.231, 8.292, 24.582], [8.23, 0.234, 24.536], [4.482, 10.07, 17.638], [0.243, 8.143, 19.8], [9.98, 9.438, 24.16], [2.983, 2.713, 22.776], [9.982, 2.714, 22.774], [8.229, 8.293, 24.579], [4.735, 3.044, 24.586], [9.722, 9.948, 19.681], [6.948, 8.583, 19.71], [5.867, 3.118, 18.304], [4.482, 4.083, 20.241], [4.728, 0.234, 24.532], [9.982, 7.963, 22.77], [2.982, 7.965, 22.77], [4.122, 7.973, 17.67], [8.231, 6.852, 23.055], [6.256, 2.876, 20.249], [4.227, 1.223, 16.394], [4.731, 6.852, 23.055], [2.983, 4.187, 24.162], [1.36, 1.381, 20.924], [1.233, 5.483, 24.53], [8.415, 6.71, 21.007], [10.148, 1.388, 19.963], [7.832, 4.123, 20.378], [6.062, 5.932, 18.651], [4.573, 4.685, 18.167], [1.429, 6.664, 20.896], [8.233, 3.044, 24.586], [6.622, 0.134, 14.964], [9.979, 5.435, 22.574], [8.238, 3.727, 16.43], [8.232, 1.601, 23.062], [4.774, 1.524, 20.917], [1.231, 3.041, 24.59], [2.974, 0.186, 22.575], [4.566, 6.908, 20.904], [2.982, 5.436, 22.576], [9.978, 0.185, 22.577], [3.202, 7.804, 19.554], [4.731, 8.292, 24.583], [6.479, 0.186, 22.576], [6.517, 6.776, 20.292], [9.97, 4.074, 18.42], [1.229, 0.233, 24.534], [6.484, 5.436, 22.572], [6.485, 2.714, 22.773], [2.98, 9.439, 24.16], [0.564, 1.615, 18.238], [1.478, 7.921, 18.331], [1.046, 5.76, 17.15], [9.679, 6.77, 15.975], [2.94, 3.64, 17.372], [1.281, 5.189, 14.997], [8.569, 1.676, 18.308], [8.701, 6.915, 14.554], [3.406, 4.622, 13.549], [6.43, 2.194, 16.176], [1.094, 3.269, 13.138], [2.026, 0.876, 15.115], [4.09, 0.431, 14.182], [8.78, 1.268, 15.728], [9.516, 2.831, 17.221], [1.934, 9.155, 20.488], [8.208, 9.947, 15.592], [4.01, 7.402, 15.739], [5.323, 9.184, 12.358], [0.12, 1.452, 13.984], [9.62, 9.516, 14.684], [4.528, 5.783, 16.319], [7.422, 8.133, 14.993], [4.528, 9.216, 15.685], [4.359, 9.474, 19.664], [7.908, 5.435, 14.364]]}, "notes_on_the_results": {"known_limit": "Where our DFT code holds a lanthanide's 4f shell in the core, it uses pslibrary's PAW files with an added f projector. That projector was set by agreement with VASP, so a repeat in VASP isn't wholly independent. "}, "run_times": ["melt and quench of 2 cells with the learned potential PET-MAD, 64 runs (170 atoms): 4,188 to 8,327 s each on 4 vCPUs (AMD EPYC).", "r²SCAN relaxation in our DFT code, 128 runs (170 atoms): 178 to 1,289 s each on 16 vCPUs (AMD EPYC, Intel Xeon).", "HSE06 single point in our DFT code, 4 runs (170 atoms): 519 to 1,327 s each on 16 vCPUs (AMD EPYC, Intel Xeon)."]}